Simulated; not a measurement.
{"formula": "Y4ZrP5", "space_group": "I4/mmm", "property": "orbital make-up of the electronic states", "method": {"name": "r²SCAN, with Löwdin's projections of the states", "program": "our DFT code", "known_error": "In our tests on 61 crystals, our DFT code and VASP agreed within 0.05 eV on a centre and 1 point on a share nine times in ten, but another choice of orbitals often changes a share by 10 to 60% of itself, and typically moves a centre by 0.1 eV, or by 0.3 for an early metal's d and 0.7 for a metal's p."}, "notes": ["Our DFT code projects the states on free atoms' orbitals, made orthogonal by Löwdin's method, and our own script averages over energy, so counts and shares are approximate.", "A shell's centre is the mean energy of the middle 80% of its filled states, over all its element's atoms, and its marks are the means around their 10% and 90% points. Its count includes its share of the bonds, so a formally empty shell has one too.", "Energies are from the Fermi level, and states are counted down to −17 eV. A shell may have gaps between its marks, so its centre is a mean and needn't be a level. Weight in a distant band can pull a mark far out, and the centre too.", "Densities of states are of both spins, and are converged to about 5%, except beside narrow peaks and in dips. Those at the Fermi level are averaged over about 0.1 eV, so beside a steep edge they take in its tail.", "The rest of the states lies in shells that aren't named, such as most elements' outer s, or in no orbital, as between the atoms. Most metals' empty p shells aren't projected on, so their neighbours' counts and shares take in part of that weight.", "The d shell of Y is wide enough to take in part of the neighbours' states, so its weight in the filled states and at the Fermi level can be too high."], "values": {"filled_shells": {"Y 4d": {"electrons_per_atom": 2.0, "centre_eV": null, "lower_mark_eV": null, "upper_mark_eV": -1.5}, "Zr 4d": {"electrons_per_atom": 2.8, "centre_eV": null, "lower_mark_eV": null, "upper_mark_eV": -0.9}, "P 3p": {"electrons_per_atom": 4.0, "centre_eV": -2.91, "lower_mark_eV": -4.3, "upper_mark_eV": -1.7}}, "states_at_the_fermi_level_per_eV_per_atom": 0.18, "mean_states_per_eV_per_atom_in_ranges_from_the_fermi_level": {"−1.5 to 0 eV": 0.15, "−0.3 to 0 eV": 0.16, "0 to 0.3 eV": 0.22, "0 to 1.5 eV": 0.39}, "shares_at_the_fermi_level_percent": {"Y 4d": 39, "Zr 4d": 34, "P 3p": 21, "the rest": 5}, "states_at_the_fermi_level_per_eV_per_atom_of_its_element": {"Y 4d": 0.18, "Zr 4d": 0.63, "P 3p": 0.077}}, "structure": {"cell": {"a": 3.958, "c": 27.935}, "sites": [["Y", "4e", 0, 0, 0.199], ["Y", "4e", 0, 0, 0.4013], ["Zr", "2a", 0, 0, 0], ["P", "2b", 0, 0, 0.5], ["P", "4e", 0, 0, 0.0958], ["P", "4e", 0, 0, 0.3007]], "relaxed_in": "r²SCAN", "starting_structure": "a calculated one from the Alexandria database"}, "ground_state": {"method": "r²SCAN", "program": "our DFT code", "energy_above_hull_meV_per_atom": 26, "magnetic_order": "none"}, "notes_on_the_results": {"notes": ["Part of Y 4d lies far down, among the s bands, which pull its lower mark down to −9.5 eV, and can pull its centre too, which comes out at −3.41 eV, so neither is given as a value.", "Part of Zr 4d lies far down, among the s bands, which pull its lower mark down to −7.6 eV, and can pull its centre too, which comes out at −3.20 eV, so neither is given as a value.", "Within 1.5 eV of the Fermi level the density of states, per eV and atom and averaged over about 0.1 eV, is highest (0.58) at the upper end of that range. Within 1.5 eV of the Fermi level it is lowest (0.097) at −0.85 eV."]}, "run_times": {"this_property": ["Our DFT code, r²SCAN single point with density of states (10 atoms, 9×9×9 k-mesh, 17×17×17 k-mesh for the density of states): 29 s on 16 vCPUs (AMD EPYC)."]}}